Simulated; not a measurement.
{"formula": "Na4CeY3Se8", "space_group": "R-3m", "property": "effective masses", "method": {"name": "r²SCAN+rVV10 without spin–orbit coupling or phonons, as the bare bands' conductivity masses, averaged over each edge's carriers at 300 K", "program": "The DFT code and BoltzTraP2 26.3.1"}, "notes": ["A carrier's mass is the harmonic mean over directions.", "The distance to the next band is the least at one k-point, among the states within 0.1 eV of the edge.", "The masses are averaged over magnetic domains.", "The moments are held in their order, which a real crystal may have lost at 300 K. Another order, even of nearly the same energy, can halve or double a heavy mass.", "Values are capped at 50 mₑ. A heavier mass is only rough, and the interpolation's noise can make it far too light.", "The calculated cell is nearly 8 copies of a smaller one. That folds the bands, so the next band can be the same one, brought from another wavevector.", "The remaining notes are on the crystal's structure and ground state.", "r²SCAN leaves the 4f electron of trivalent Ce at the Fermi level, which can make an insulator a metal. A partly filled 4f shell has several states in r²SCAN, and a calculation can end in one that is up to 0.1 eV per atom above the lowest.", "Beside the open 4f shell of trivalent Ce, Eu or Yb, the gap in r²SCAN+rVV10 usually opens at the 4f levels, and was 4 to 8 times too narrow in our tests on five oxides.", "r²SCAN+rVV10 can choose the wrong magnetic order, or give one to a crystal that really has none."], "caution": "Some of these results are doubtful; see the notes after them.", "structure": {"cell": {"a": 8.321, "c": 20.585}, "sites": [["Na", "3a", 0, 0, 0], ["Na", "9e", 0.5, 0, 0], ["Ce", "3b", 0, 0, 0.5], ["Y", "9d", 0.5, 0, 0.5], ["Se", "6c", 0, 0, 0.2441], ["Se", "18h", 0.1625, 0.8375, 0.0881]], "relaxed_in": "r²SCAN+rVV10", "starting_structure": "a calculated one from the Alexandria database"}, "values": {"electron_mass_mₑ": 0.65, "electron_masses_by_direction_mₑ": {"in the ab plane": 0.6, "along c": 0.78}, "electron_density_of_states_mass_mₑ": 1.1, "effective_density_of_conduction_states_at_300_K_per_cm3": 3e+19, "distance_to_the_next_conduction_band_of_its_spin_eV": 0.0, "hole_mass_mₑ": "over 50", "hole_masses_by_direction_mₑ": {"in the ab plane": "over 50", "along c": "over 50"}, "hole_density_of_states_mass_mₑ": 20, "effective_density_of_valence_states_at_300_K_per_cm3": 2.2e+21, "distance_to_the_next_valence_band_of_its_spin_eV": 1.53}, "ground_state": {"method": "r²SCAN+rVV10", "program": "dft", "energy_above_hull_meV_per_atom": 5, "magnetic_order": "antiferromagnetic", "kind_of_order_is_decided_in_this_method": false}, "notes_on_the_results": {"notes": ["Two bands of one spin meet at the conduction bottom, to within 5 meV.", "Holes: 2600 mₑ in the ab plane and 7300 along c, with a harmonic mean of 3300. Their density-of-states mass, with all bands and valleys, is 19.7 mₑ. At the edge's own wavevector, the next band of its spin lies 2.00 eV lower. Among the states within 0.1 eV of the edge, that vertical distance falls to about 1.53 eV.", "The gap of these bands, 0.78 eV, is well under HSE06's, 2.73, so their edges may be other states than the real ones, or have other shapes.", "The conduction band may be cerium's 4f, which r²SCAN misplaces.", "The remaining notes are on the crystal's structure and ground state.", "The magnetic order is undecided, since the states that were compared may fill their orbitals differently."], "on_the_method": {"known_error": "We have no test on magnets or on bands as narrow as its holes', whose masses depend strongly on the functional, and whose real carriers often hop as small polarons."}}, "run_times": {"this_property": ["r²SCAN+rVV10 single point with band energies, 7 runs (32 atoms, 64 k-points, spin-polarised): from 2.3 min (bands at 1 k-point) to 36 min (bands at 261 k-points) on 16 vCPUs (Intel Xeon), summing to 99 min.", "BoltzTraP2, band interpolation and Boltzmann transport (32 atoms, 16 bands, 618 irreducible k-points): 15 s on 4 vCPUs (AMD EPYC).", "Together these used 26 vCPU-hours."]}}